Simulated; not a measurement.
{"formula": "Ba3(BO3)As", "space_group": "P6_3/mmc", "property": "electronic permittivity and Born charges", "method": {"name": "HSE06 perturbation theory, with the ions held, on the structure from r²SCAN", "program": "dft", "known_error": "In our tests of HSE06 on 19 crystals without moments, the electronic permittivity was typically 2% from the measured one, and at worst 35% too low."}, "notes": ["The indices and the reflectance, at normal incidence, hold well below the gap and above the vibrations, and the polarisability is by Clausius and Mossotti's relation. A single permittivity is a mean over directions, and the single index and the reflectance follow from the mean electronic permittivity. The principal indices are listed lowest first, and the birefringence is their spread.", "Tensors have x along a and y in the plane of a and b, and a Born tensor is that of the atom at its site's listed position, with a row for each direction of the field. An element's sites are numbered in the structure's order.", "The structure's stability wasn't tested in HSE06.", "The remaining notes are on the crystal's structure and ground state.", "The gap in r²SCAN is typically 20 to 30% too narrow, by our tests."], "values": {"electronic_permittivity": 4.68, "refractive_index": 2.16, "principal_refractive_indices": [2.148, 2.169, 2.169], "birefringence": 0.021, "reflectance_below_the_gap": 0.135, "electronic_polarisability_Å3_per_formula_unit": 24.3, "electronic_permittivity_tensor": [[4.7, 0, 0], [0, 4.7, 0], [0, 0, 4.62]], "born_charges_e": [{"site": "Ba1", "mean": 2.63, "tensor": [[2.55, 0, 0], [0, 2.55, 0], [0, 0, 2.79]]}, {"site": "Ba2", "mean": 2.48, "tensor": [[2.45, 0, 0], [0, 2.45, 0], [0, 0, 2.53]]}, {"site": "B", "mean": 2.37, "tensor": [[3.31, 0, 0], [0, 3.31, 0], [0, 0, 0.49]]}, {"site": "As", "mean": -2.91, "tensor": [[-2.95, 0, 0], [0, -2.95, 0], [0, 0, -2.84]]}, {"site": "O", "mean": -2.35, "tensor": [[-2.23, 0, 0], [0, -2.98, 0], [0, 0, -1.83]]}]}, "structure": {"cell": {"a": 5.535, "c": 13.911}, "sites": [["Ba", "2b", 0, 0, 0.25], ["Ba", "4f", "1/3", "2/3", 0.6021], ["B", "2c", "1/3", "2/3", 0.25], ["As", "2a", 0, 0, 0], ["O", "6h", 0.4781, 0.9562, 0.25]], "relaxed_in": "r²SCAN", "starting_structure": "a measured one from the Crystallography Open Database"}, "ground_state": {"method": "r²SCAN", "program": "dft", "energy_above_hull_meV_per_atom": 0, "magnetic_order": "none"}, "run_times": {"this_property": ["HSE06 single point (16 atoms, 32 k-points): 50 s on 16 vCPUs (AMD EPYC).", "HSE06 DFPT permittivity and Born charges with their ground state (16 atoms, 32 k-points, 256-point k-mesh for the field's response in a reduced basis, 9-point k-mesh for the exact exchange in that response): 21 min on 32 vCPUs (AMD EPYC).", "Together these used 11 vCPU-hours."]}}